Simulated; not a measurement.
{"formula": "Ba2CaOsO6", "space_group": "Fm-3m", "property": "orbital make-up of the electronic states", "method": {"name": "r²SCAN, with Löwdin's projections of the states", "program": "our DFT code", "known_error": "In our tests on 61 crystals, our DFT code and VASP agreed within 0.05 eV on a centre and 1 point on a share nine times in ten, but another choice of orbitals often changes a share by 10 to 60% of itself, and typically moves a centre by 0.1 eV, or by 0.3 for an early metal's d and 0.7 for a metal's p."}, "notes": ["Our DFT code projects the states on free atoms' orbitals, made orthogonal by Löwdin's method, and our own script averages over energy, so counts and shares are approximate.", "A shell's centre is the mean energy of the middle 80% of its filled states, over all its element's atoms, and its marks are the means around their 10% and 90% points. Its count includes its share of the bonds, so a formally empty shell has one too.", "What a shell has below the lowest energy that is counted, as in the 2s bands of N, O and F, is left out, so its count can be short.", "Energies are from the Fermi level, and states are counted down to −12 eV, or −17 for Ba 5p. A shell may have gaps between its marks, so its centre is a mean and needn't be a level. Weight in a distant band can pull a mark far out, and the centre too.", "Densities of states are of both spins, and are converged to about 5%, except beside narrow peaks and in dips. Those at the Fermi level are averaged over about 0.1 eV, so beside a steep edge they take in its tail.", "The rest of the states lies in shells that aren't named, such as most elements' outer s, or in no orbital, as between the atoms. Most metals' empty p shells aren't projected on, so their neighbours' counts and shares take in part of that weight.", "The empty d shells of Ba and Ca are projected on for the shares, and not for the counts.", "The d shells of Ba and Ca are wide enough to take in part of the neighbours' states, so their weight at the Fermi level can be too high.", "These states are calculated without spin–orbit coupling, which would split Ba 5p and Os 5d.", "The remaining notes are on the crystal's structure and ground state.", "Without a U, r²SCAN can turn an insulating oxide or halide with moments into a metal.", "The magnetic orders were compared without spin–orbit coupling, which is strong on Os, and can change which is lowest.", "r²SCAN can give a metal moments that are too large, or that the real one lacks, and can choose the wrong order."], "caution": "The crystal's structure or ground state is in some doubt; see the notes after the results.", "structure": {"cell": {"a": 8.365}, "sites": [["Ba", "8c", 0.25, 0.25, 0.25], ["Ca", "4a", 0, 0, 0], ["Os", "4b", 0.5, 0.5, 0.5], ["O", "24e", 0.2705, 0, 0]], "relaxed_in": "r²SCAN", "starting_structure": "a measured one from the Crystallography Open Database"}, "values": {"filled_shells": {"Ba 5p": {"electrons_per_atom": 5.9, "centre_eV": -12.27, "lower_mark_eV": -12.5, "upper_mark_eV": -11.7}, "Os 5d": {"electrons_per_atom": 5.0, "centre_eV": -5.43, "lower_mark_eV": -6.6, "upper_mark_eV": -0.3}, "O 2p": {"electrons_per_atom": 5.1, "centre_eV": -3.43, "lower_mark_eV": -6.1, "upper_mark_eV": -1.9}}, "states_at_the_fermi_level_per_eV_per_atom": 0.52, "mean_states_per_eV_per_atom_in_ranges_from_the_fermi_level": {"−1.5 to 0 eV": 0.13, "−0.3 to 0 eV": 0.44, "0 to 0.3 eV": 0.34, "0 to 1.5 eV": 0.26}, "shares_at_the_fermi_level_percent": {"O 2p": 47, "Os 5d": 45, "Ba 5d": 4, "Ca 3d": 1, "the rest": 3}, "states_at_the_fermi_level_per_eV_per_atom_of_its_element": {"Ba 5d": 0.11, "Ca 3d": 0.043, "Os 5d": 2.34, "O 2p": 0.41}}, "ground_state": {"method": "r²SCAN", "program": "our DFT code", "energy_above_hull_meV_per_atom": 0, "magnetic_order": "ferromagnetic", "kind_of_order_is_decided_in_this_method": false}, "notes_on_the_results": {"notes": ["Within 1.5 eV of the Fermi level the density of states, per eV and atom and averaged over about 0.1 eV, is highest (0.55) at −0.05 eV. It stays above half of that from −0.38 to +0.23 eV. Unaveraged, it is under 0.002, as in a gap or a very light band, from about −1.52 to −0.87 eV.", "The remaining notes are on the crystal's structure and ground state.", "The magnetic order is undecided, since the lowest states are too close to rank with confidence.", "The Os ions lie on a symmetry axis and, by a rough count from the net moment, may have their d level partly filled. Uniform strains that split it led to no clearly lower state, but no run started from a Jahn–Teller distortion that alternates from ion to ion. So r²SCAN could have missed a gap that needs such a distortion, or an order of the orbitals or charges."]}, "run_times": {"this_property": ["Our DFT code, r²SCAN single point with density of states, 2 runs (10 atoms, 8×8×8 k-mesh, 14×14×14 k-mesh for the density of states, spin-polarised): 17 s each on 16 vCPUs (AMD EPYC).", "Of these, the runs added for the analysis of the shells (methods run: r²SCAN) used 4.5 vCPU-minutes.", "Of these, the runs added for the analysis of the Fermi level (methods run: r²SCAN) used 4.5 vCPU-minutes.", "A calculation may also rest on runs that weren't added for it."]}}